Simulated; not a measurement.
{"formula": "Rh2MoO6", "space_group": "P4_2/mnm", "property": "Bader charges", "method": {"name": "r²SCAN, with Bader's analysis of the density", "program": "our DFT code", "known_error": "In our tests on over 100 crystals, our DFT code's and VASP's mean charges of an element differed by 0.01 e in the median, and by about 0.3 e at most, in perchlorates, where our DFT code's match a calculation with all the electrons."}, "notes": ["A Bader charge is not an oxidation state: in a salt it's usually smaller, and in an alloy it also counts how the atoms share the space.", "Our own script averages the atoms' charges, and gives any maximum of the density on a bond between two like atoms of a non-metal or metalloid to those atoms.", "Electrons between the atoms, as in an electride, count as an atom's unless the density has a maximum there."], "structure": {"cell": {"a": 4.61, "c": 9.07}, "sites": [["Rh", "4e", 0, 0, 0.3314], ["Mo", "2a", 0, 0, 0], ["O", "4f", 0.3019, 0.3019, 0], ["O", "8j", 0.3033, 0.3033, 0.3435]], "relaxed_in": "r²SCAN", "starting_structure": "a measured one from the Crystallography Open Database"}, "values": {"mean_charges_e": {"Rh": 1.53, "Mo": 2.77, "O": -0.97}, "mean_basin_volumes_Å3": {"Rh": 11.4, "Mo": 8.8, "O": 10.8}}, "ground_state": {"method": "r²SCAN", "program": "our DFT code", "energy_above_hull_meV_per_atom": 0, "magnetic_order": "none"}, "run_times": {"this_property": ["Our DFT code, r²SCAN single point with Bader charges (18 atoms, 486 k-points): 19 s on 4 vCPUs (AMD EPYC)."]}}